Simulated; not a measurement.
{"formula": "ZnS", "space_group": "P6_3mc", "property": "point defect", "of": {"defect": "S on Zn's site", "site": ["Zn", "2a", 0, 0, 0]}, "method": {"name": "r²SCAN supercell at one k-point, searched from several starting structures in PBEsol, corrected for its size, and set against HSE06's band edges, with the energies of the states that are stable or nearly so from a larger supercell of 192 atoms", "program": "VASP 6.6.1, with our DFT code for the band edges and the permittivity, and pydefect 0.10.1 for the correction", "known_error": "This sort of defect wasn't checked systematically, but donors' levels deeper than 0.1 eV were 0.4 eV from measured ones on average, and anion vacancies' 0.6 eV; formation energies were 0.5 eV off for Schottky and Frenkel pairs, nearly all in halides, and a like calculation of neutral oxygen vacancies was 0.8 eV off; those tests had no larger supercell."}, "notes": ["The remaining notes are on the crystal's structure and ground state.", "The gap in r²SCAN is typically 20 to 30% too narrow, by our tests."], "caution": "Some of these results are doubtful; see the notes after them.", "values": {"host_band_gap_eV": 3.39, "stable_charges": [2, 1, 0, -1, -2], "transition_levels": [{"charges": "+2/+1", "above_valence_band_eV": 0.26, "below_conduction_band_eV": 3.14}, {"charges": "+1/0", "above_valence_band_eV": 0.67, "below_conduction_band_eV": 2.72}, {"charges": "0/-1", "above_valence_band_eV": 1.96, "below_conduction_band_eV": 1.43}, {"charges": "-1/-2", "above_valence_band_eV": 2.17, "below_conduction_band_eV": 1.23}], "formation_energy_with_fermi_level_at_valence_band_top_eV": {"+2": 1.42, "+1": 1.67, "0": 2.35, "-1": 4.31, "-2": 6.47}, "formation_energy_with_fermi_level_in_mid_gap_eV": 2.35, "growth_for_these_energies": {"favours_the_defect": "most", "chemical_potentials_from_elements_at_0_K_eV": {"S": 0.0, "Zn": -1.96}, "in_equilibrium_with": ["elemental S"]}, "opposite_growth": {"chemical_potentials_from_elements_at_0_K_eV": {"S": -1.96, "Zn": 0.0}, "in_equilibrium_with": ["elemental Zn"], "adds_to_formation_energy_eV": 3.92}, "unpaired_electrons": {"+2": 0, "+1": 1, "0": 0, "-1": 1, "-2": 0}, "capture_of_a_carrier": {"charge_before": -1, "captures": "hole", "zero_phonon_line_eV": 1.96, "relaxation_energy_eV": 1.0, "mean_phonon_energy_meV": 20, "huang_rhys_factor": 50.3, "classical_barrier_to_nonradiative_capture_eV": 0.23, "emission_peak_if_radiative_eV": 0.96, "emission_width_at_300_K_eV": 0.55}}, "structure": {"cell": {"a": 3.81, "c": 18.689}, "sites": [["Zn", "2a", 0, 0, 0], ["Zn", "2b", "1/3", "2/3", 0.1668], ["Zn", "2b", "1/3", "2/3", 0.8332], ["S", "2a", 0, 0, 0.1251], ["S", "2b", "1/3", "2/3", 0.2916], ["S", "2b", "1/3", "2/3", 0.9581]], "relaxed_in": "r²SCAN", "starting_structure": "a calculated one from the Materials Project"}, "ground_state": {"method": "r²SCAN", "program": "our DFT code", "energy_above_hull_meV_per_atom": 0, "magnetic_order": "none"}, "notes_on_the_results": {"notes": ["Charges from +4 to −2 were calculated, in a supercell of 84 atoms whose images lie 10.1 Å apart. There, at one mean-value k-point, away from Γ, VASP relaxed 95 defect structures with PBEsol, and then, with r²SCAN, the best at each charge that the defect held. A relaxation stops, often at its first step in the second functional, once it is predicted to gain under 4 meV more in the first or 8 meV in the second, and that gain is counted. One that runs out of steps may have up to 50 meV left. The size correction (after Kumagai and Oba) uses a static permittivity of 8.4 to 8.6 by axis. Each of three sites of Zn had its own search through the charges. The numbers here are for the site Zn1, on which the defect costs least in r²SCAN, to within 0.05 eV, at a charge of 0.", "Aligned by the mean electrostatic potential, HSE06's valence-band top lies 0.46 eV below r²SCAN's, and its conduction-band bottom 0.20 eV above r²SCAN's, whose gap is 2.73 eV with the supercell's settings. Unless it is said below, a deep level stays put while those edges move, so its depth changes by that edge's shift.", "With r²SCAN, VASP also relaxed the states that are stable or nearly so in a larger supercell, of 192 atoms whose images lie 15.2 Å apart, and corrected them likewise. That changed their energies by −0.04 eV at +2, −0.02 eV at +1, −0.04 eV at 0, −0.07 eV at −1 and +0.01 eV at −2. The results include those changes, while the structures, the relaxation that follows a capture and any other state's energy are the first cell's. Counting from the valence-band top, the first cell alone gave (+2/+1) at 0.24 eV; (+1/0) at 0.69 eV; (0/−1) at 1.99 eV; (−1/−2) at 2.09 eV.", "At a charge of +2, it has 3 S at 2.14 to 2.56 Å, where Zn had 4 S at 2.34 Å (of which 1 S is now 2.70 Å away). At a charge of +1, with one unpaired electron and 72% of the atoms' spin on two S, it has 3 S at 2.27 to 2.37 Å, where Zn had 4 S at 2.34 Å (of which 1 S is now 2.92 Å away), and lies 0.5 Å off the site. At a charge of 0, it has 3 S at 2.28 to 2.37 Å, where Zn had 4 S at 2.34 Å (of which 1 S is now 3.21 Å away), and lies 0.8 Å off the site. At a charge of −1, with one unpaired electron and 56% of the atoms' spin on one S, it has 2 S at 2.17 to 2.47 Å, where Zn had 4 S at 2.34 Å (of which 2 S are now 2.89 to 3.23 Å away), and lies 1.1 Å off the site. At a charge of −2, it has 1 S at 2.11 Å and 1 Zn at 2.27 Å, where Zn had 4 S at 2.34 Å (of which 3 S are now 2.69 to 3.32 Å away), and lies 1.5 Å off the site, and one S atom has moved 0.8 Å away from the defect's site.", "At a charge of −1 the defect can capture a hole from the valence-band top, which frees 1.96 eV. The atoms then move, by 5.5 amu^½ Å in mass-weighted distance, and give 1.00 eV to phonons, so the emission peaks at 0.96 eV. Of that relaxation, 0.08 eV is the correction for the cell's size, mostly for the ions' polarisation beyond it. The motion and its forces are only those within the cell. By the forces that set off that motion, the phonons' mean energy is 20 meV, and so the Huang–Rhys factor is 50. That makes the band 0.33 eV wide at half its height in the cold, and 0.55 eV at 300 K. The two states' parabolas cross 0.23 eV up, which is the classical barrier to capture without light. Any error in HSE06's gap passes into these energies. Stiff modes rule the phonons' mean energy, so the Huang–Rhys factor is a lower bound. In our tests in GaN, this method's emission peaks were 0.15 to 0.9 eV too low.", "That near the valence-band top, and at so high a charge, (+2/+1) may not lie in the gap at all, given the error of the correction for the cell's size.", "The levels on the other sites are only for information, and are from r²SCAN's energies in the first supercell, counted from HSE06's valence-band top. On Zn3 it costs 0.07 eV more in mid-gap, and has (+2/+1) at 0.24 eV; (+1/0) at 0.81 eV; (0/−1) at 1.92 eV; (−1/−2) at 2.20 eV. On Zn2 it costs 0.05 eV more in mid-gap, and has (+2/+1) at 0.15 eV; (+1/0) at 0.83 eV; (0/−1) at 1.95 eV; (−1/−2) at 2.17 eV.", "With the Fermi level less than 0.16 eV below the conduction-band bottom its energy is below zero, so it would form until it had pushed the Fermi level back.", "The level (+2/+1) lies inside r²SCAN's own valence band, and would leave the gap if it moved with that edge to HSE06's. The charge −1 is stable by only 0.10 eV, which is within this method's error, so it may not be stable at all. Only the nearest neighbours are listed, so longer bonds may be left out. An element's sites are numbered in the order in which the structure lists them. HSE06 often makes so wide a gap too narrow, by a few tenths of an eV or, in the widest, by over 2 eV, so levels may lie further from one edge or both than is given, and one just inside the true gap may be missed. The edges' error also passes into the formation energies of charged states, and of those with a shallow or localised carrier.", "Another form of this crystal is 1 meV per atom lower, so this one may be unstable to a distortion that this supercell can't hold."]}, "run_times": {"this_property": ["Our DFT code, r²SCAN single point (12 atoms, 72 k-points): 22 s on 4 vCPUs (Intel Xeon).", "Our DFT code, HSE06 single point (12 atoms, 72 k-points): 31 s on 16 vCPUs (AMD EPYC).", "Our DFT code, r²SCAN single point with band energies (12 atoms, 128 k-points, bands at 4 k-points): 31 s on 4 vCPUs (Intel Xeon).", "Our DFT code, r²SCAN DFPT Γ-point phonons, permittivity and Born charges with their ground state (12 atoms, 98 k-points, further k-points of its own for the field's response): 44 s on 16 vCPUs (AMD EPYC).", "pydefect, finite-size charge corrections, 90 runs: 2 to 4 s each on 4 vCPUs, summing to 3.9 min.", "Its runs, timed or not, include those on the perfect crystal, and any on an element, but not those behind its hull of competing phases."]}}